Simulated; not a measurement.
{"material": "Ag(111) on GaN(10−10) (wurtzite structure)", "family": "metal films on covalent crystals", "design": {"metal": "Ag(111)", "substrate": "GaN(10-10)"}, "interface": "Ag(111) on GaN(10−10) (wurtzite structure)", "metal_structure": "fcc", "model": "A clean film on a clean face, at 0 K. It is strained to a common cell with at least six of its atoms to a layer, and never to a smaller one or a multiple of that, even where the two lattices match, so it usually meets the face at many different sites. The work of adhesion is the work to part them, or twice the metal's surface energy if that is less. The contact angle follows from it by the Young–Dupré equation.", "method": "r²SCAN+rVV10 with PAW at 450 eV, in the DFT code. The learned potential PET-MAD searched for the face's reconstruction and the film's placing, and DFT relaxed the lowest that it found, with the ceramic's lower half held and the film's outer layers rigid. There is no dipole correction. Each material's crystal and surface energy, and an insulator's band edges, were calculated once beforehand, and aren't among this design's timed runs.", "check_against_measurements": {"summary": "This method failed its check. The work of adhesion was compared with published wetting, mostly read at second hand. Nearly all is of liquid drops, whose works were divided by 0.78, the median ratio of the liquids' measured tensions to the calculated surface energies. On 27 pairs, changes were 0.65 J/m² off, where 0.45 was allowed and predicting none gives 0.61, and the values were 0.7 J/m² too high on average, perhaps because the measured faces were oxidised. Changes of metal on one crystal were 0.44 off, against 0.70, and changes of crystal 0.92, against 0.36. The angle was not scored, and the height and the barrier are unchecked. Only six of the listed crystals were compared, and no film of Sb, Bi or a compound.", "properties": {}}, "work_of_adhesion_J_per_m2": 1.46, "work_to_part_J_per_m2": 1.46, "work_to_part_before_sides_relax_J_per_m2": 1.76, "work_to_part_by_PET_MAD_J_per_m2": 1.07, "given_back_as_sides_relax_J_per_m2": {"film": 0.03, "ceramic": 0.27}, "contact_angle_degrees": 80, "metal_surface_energy_J_per_m2": 1.24, "ceramic_surface_energy_mean_of_both_faces_J_per_m2": 2.07, "first_layer_above_highest_ceramic_atom_angstrom": 2.31, "first_layer_to_nearest_ceramic_atom": {"Ag–Ga": {"least_angstrom": 2.58, "mean_angstrom": 2.89, "film_atoms": 14, "film_atoms_near_the_least": 7, "near_means_within_angstrom": 0.35}, "Ag–N": {"least_angstrom": 2.29, "mean_angstrom": 2.89, "film_atoms": 14, "film_atoms_near_the_least": 6, "near_means_within_angstrom": 0.35}}, "in_the_top_angstrom_of_a_cell_of_the_bare_face": "2 N and 2 Ga", "area_angstrom2": 98.6, "film_principal_strains": [0.0363, -0.0553], "angle_as_laid_between_film_shortest_in_plane_bond_and_face_shortest_repeat_degrees": 0.0, "k_mesh": [5, 2, 1], "electron_barrier_with_HSE06_edges_eV": 1.47, "ceramic_HSE06_gap_on_its_mesh_eV": 3.25, "barrier_range_over_the_middle_atoms_eV": 0.38, "barrier_definition": "The bulk's HSE06 conduction edge, lined up on the electrostatic potential at the slab's middle atoms, less the slab's r²SCAN+rVV10 Fermi level. The range is the span of those atoms' line-ups. That span is between single sites of a thin, relaxed slab, and isn't the mean's error. In 173 test designs the innermost atoms alone moved the mean by at most about 0.25 eV.", "bulk_HSE06_and_r2SCAN_edges_seconds_on_16_CPUs": 12, "structure_relaxed_by_PET_MAD": {"cell_angstrom": [[0.0, 5.173, 0.0], [-19.057, 0.0, 0.0], [0.0, 0.0, 26.848]], "elements": ["Ga", "Ga", "Ga", "Ga", "Ga", "Ga", "N", "N", "N", "N", "N", "N", "Ga", "Ga", "Ga", "Ga", "Ga", "Ga", "N", "N", "N", "N", "N", "N", "Ga", "Ga", "Ga", "Ga", "Ga", "Ga", "N", "N", "N", "N", "N", "N", "Ga", "Ga", "Ga", "Ga", "Ga", "Ga", "N", "N", "N", "N", "N", "N", "Ga", "Ga", "Ga", "Ga", "Ga", "Ga", "N", "N", "N", "N", "N", "N", "Ga", "Ga", "Ga", "Ga", "Ga", "Ga", "N", "N", "N", "N", "N", "N", "Ag", "Ag", "Ag", "Ag", "Ag", "Ag", "Ag", "Ag", "Ag", "Ag", "Ag", "Ag", "Ag", "Ag", "Ag", "Ag", "Ag", "Ag", "Ag", "Ag", "Ag", "Ag", "Ag", "Ag", "Ag", "Ag", "Ag", "Ag", "Ag", "Ag", "Ag", "Ag", "Ag", "Ag", "Ag", "Ag", "Ag", "Ag", "Ag", "Ag", "Ag", "Ag", "Ag", "Ag", "Ag", "Ag", "Ag", "Ag", "Ag", "Ag", "Ag", "Ag", "Ag", "Ag", "Ag", "Ag"], "positions_angstrom": [[-15.882, 0.158, 5.717], [-12.706, 0.158, 5.717], [-9.53, 0.158, 5.717], [-6.354, 0.158, 5.717], [-3.177, 0.158, 5.717], [-0.001, 0.158, 5.717], [-15.883, 1.953, 5.5], [-12.707, 1.953, 5.5], [-9.53, 1.953, 5.5], [-6.354, 1.953, 5.5], [-3.178, 1.953, 5.5], [-0.002, 1.953, 5.5], [-14.295, 2.57, 6.298], [-11.118, 2.57, 6.298], [-7.942, 2.57, 6.298], [-4.766, 2.57, 6.298], [-1.59, 2.57, 6.298], [-17.471, 2.57, 6.298], [-14.294, 4.512, 6.34], [-11.118, 4.512, 6.34], [-7.942, 4.512, 6.34], [-4.765, 4.512, 6.34], [-1.589, 4.512, 6.34], [-17.47, 4.512, 6.34], [-14.293, 0.008, 8.232], [-11.117, 0.008, 8.232], [-7.941, 0.008, 8.232], [-4.764, 0.008, 8.232], [-1.588, 0.008, 8.232], [-17.469, 0.008, 8.232], [-14.293, 1.957, 8.232], [-11.117, 1.957, 8.232], [-7.941, 1.957, 8.232], [-4.764, 1.957, 8.232], [-1.588, 1.957, 8.232], [-17.469, 1.957, 8.232], [-15.88, 2.587, 9.109], [-12.707, 2.588, 9.108], [-9.531, 2.589, 9.107], [-6.352, 2.59, 9.108], [-3.175, 2.589, 9.108], [0.003, 2.588, 9.108], [-15.882, 4.536, 9.11], [-12.706, 4.536, 9.112], [-9.53, 4.539, 9.122], [-6.353, 4.541, 9.13], [-3.176, 4.54, 9.126], [-0.0, 4.537, 9.116], [-15.879, 5.161, 10.993], [-12.716, 5.163, 10.996], [-9.543, 5.171, 11.008], [-6.357, 5.175, 11.02], [-3.169, 5.173, 11.015], [0.012, 5.166, 11.0], [-15.879, 1.929, 10.977], [-12.714, 1.932, 10.978], [-9.54, 1.94, 10.979], [-6.356, 1.944, 10.982], [-3.17, 1.941, 10.981], [0.01, 1.934, 10.979], [-14.299, 2.622, 11.834], [-11.134, 2.632, 11.819], [-7.952, 2.642, 11.808], [-4.761, 2.64, 11.814], [-1.572, 2.636, 11.812], [-17.456, 2.624, 11.828], [-14.299, 4.517, 11.839], [-11.135, 4.525, 11.851], [-7.956, 4.534, 11.874], [-4.761, 4.533, 11.879], [-1.573, 4.529, 11.86], [-17.46, 4.519, 11.84], [-11.62, 9.864, 14.119], [-10.291, 7.216, 14.276], [-14.396, 9.916, 14.109], [-13.027, 7.271, 14.218], [-17.188, 9.897, 14.11], [-15.785, 7.283, 14.198], [-19.942, 9.837, 14.124], [-18.535, 7.25, 14.243], [-22.635, 9.782, 14.142], [-21.258, 7.197, 14.301], [-25.29, 9.763, 14.153], [-23.952, 7.163, 14.342], [-27.957, 9.795, 14.133], [-26.642, 7.166, 14.322], [-11.704, 6.262, 16.591], [-10.334, 8.875, 16.578], [-14.418, 6.285, 16.566], [-13.055, 8.904, 16.554], [-17.129, 6.277, 16.574], [-15.776, 8.911, 16.546], [-19.846, 6.247, 16.607], [-18.497, 8.894, 16.563], [-22.572, 6.219, 16.643], [-21.219, 8.862, 16.592], [-25.307, 6.211, 16.652], [-23.943, 8.842, 16.62], [-28.038, 6.228, 16.627], [-26.669, 8.844, 16.607], [-11.689, 7.882, 18.995], [-10.327, 5.296, 18.995], [-14.411, 7.882, 18.995], [-13.05, 5.296, 18.995], [-17.134, 7.882, 18.995], [-15.772, 5.296, 18.995], [-19.856, 7.882, 18.995], [-18.495, 5.296, 18.995], [-22.579, 7.882, 18.995], [-21.217, 5.296, 18.995], [-25.301, 7.882, 18.995], [-23.94, 5.296, 18.995], [-28.024, 7.882, 18.995], [-26.662, 5.296, 18.995], [-11.689, 9.606, 21.348], [-10.327, 7.02, 21.348], [-14.411, 9.606, 21.348], [-13.05, 7.02, 21.348], [-17.134, 9.606, 21.348], [-15.772, 7.02, 21.348], [-19.856, 9.606, 21.348], [-18.495, 7.02, 21.348], [-22.578, 9.606, 21.348], [-21.217, 7.02, 21.348], [-25.301, 9.606, 21.348], [-23.94, 7.02, 21.348], [-28.024, 9.606, 21.348], [-26.662, 7.02, 21.348]]}, "structure_relaxed_by_DFT": {"cell_angstrom": [[0.0, 5.173, 0.0], [-19.057, 0.0, 0.0], [0.0, 0.0, 26.848]], "elements": ["Ga", "Ga", "Ga", "Ga", "Ga", "Ga", "N", "N", "N", "N", "N", "N", "Ga", "Ga", "Ga", "Ga", "Ga", "Ga", "N", "N", "N", "N", "N", "N", "Ga", "Ga", "Ga", "Ga", "Ga", "Ga", "N", "N", "N", "N", "N", "N", "Ga", "Ga", "Ga", "Ga", "Ga", "Ga", "N", "N", "N", "N", "N", "N", "Ga", "Ga", "Ga", "Ga", "Ga", "Ga", "N", "N", "N", "N", "N", "N", "Ga", "Ga", "Ga", "Ga", "Ga", "Ga", "N", "N", "N", "N", "N", "N", "Ag", "Ag", "Ag", "Ag", "Ag", "Ag", "Ag", "Ag", "Ag", "Ag", "Ag", "Ag", "Ag", "Ag", "Ag", "Ag", "Ag", "Ag", "Ag", "Ag", "Ag", "Ag", "Ag", "Ag", "Ag", "Ag", "Ag", "Ag", "Ag", "Ag", "Ag", "Ag", "Ag", "Ag", "Ag", "Ag", "Ag", "Ag", "Ag", "Ag", "Ag", "Ag", "Ag", "Ag", "Ag", "Ag", "Ag", "Ag", "Ag", "Ag", "Ag", "Ag", "Ag", "Ag", "Ag", "Ag"], "positions_angstrom": [[-15.882, 0.158, 5.717], [-12.706, 0.158, 5.717], [-9.53, 0.158, 5.717], [-6.354, 0.158, 5.717], [-3.177, 0.158, 5.717], [-0.001, 0.158, 5.717], [-15.883, 1.953, 5.5], [-12.707, 1.953, 5.5], [-9.53, 1.953, 5.5], [-6.354, 1.953, 5.5], [-3.178, 1.953, 5.5], [-0.002, 1.953, 5.5], [-14.295, 2.57, 6.298], [-11.118, 2.57, 6.298], [-7.942, 2.57, 6.298], [-4.766, 2.57, 6.298], [-1.59, 2.57, 6.298], [-17.471, 2.57, 6.298], [-14.294, 4.512, 6.34], [-11.118, 4.512, 6.34], [-7.942, 4.512, 6.34], [-4.765, 4.512, 6.34], [-1.589, 4.512, 6.34], [-17.47, 4.512, 6.34], [-14.293, 0.008, 8.232], [-11.117, 0.008, 8.232], [-7.941, 0.008, 8.232], [-4.764, 0.008, 8.232], [-1.588, 0.008, 8.232], [-17.469, 0.008, 8.232], [-14.293, 1.957, 8.232], [-11.117, 1.957, 8.232], [-7.941, 1.957, 8.232], [-4.764, 1.957, 8.232], [-1.588, 1.957, 8.232], [-17.469, 1.957, 8.232], [-15.88, 2.587, 9.108], [-12.708, 2.587, 9.108], [-9.532, 2.588, 9.108], [-6.353, 2.588, 9.109], [-3.174, 2.588, 9.108], [0.003, 2.587, 9.108], [-15.881, 4.533, 9.099], [-12.706, 4.533, 9.1], [-9.53, 4.535, 9.109], [-6.353, 4.538, 9.121], [-3.176, 4.537, 9.115], [0.001, 4.534, 9.104], [-15.879, 5.159, 10.98], [-12.717, 5.161, 10.982], [-9.543, 5.166, 10.994], [-6.356, 5.17, 11.013], [-3.169, 5.168, 11.004], [0.013, 5.163, 10.986], [-15.878, 1.925, 10.964], [-12.716, 1.927, 10.966], [-9.542, 1.932, 10.97], [-6.356, 1.937, 10.973], [-3.168, 1.935, 10.971], [0.014, 1.93, 10.968], [-14.3, 2.617, 11.836], [-11.14, 2.623, 11.82], [-7.956, 2.632, 11.804], [-4.759, 2.635, 11.804], [-1.566, 2.628, 11.811], [-17.452, 2.619, 11.832], [-14.299, 4.507, 11.801], [-11.136, 4.512, 11.812], [-7.957, 4.52, 11.843], [-4.759, 4.522, 11.858], [-1.57, 4.516, 11.824], [-17.458, 4.509, 11.805], [-11.604, 9.87, 14.077], [-10.295, 7.229, 14.244], [-14.392, 9.898, 14.076], [-13.028, 7.266, 14.178], [-17.195, 9.888, 14.077], [-15.783, 7.275, 14.157], [-19.955, 9.848, 14.08], [-18.53, 7.251, 14.208], [-22.642, 9.794, 14.11], [-21.25, 7.207, 14.271], [-25.284, 9.776, 14.143], [-23.95, 7.171, 14.304], [-27.94, 9.819, 14.089], [-26.645, 7.184, 14.293], [-11.703, 6.255, 16.521], [-10.332, 8.876, 16.514], [-14.416, 6.271, 16.502], [-13.053, 8.894, 16.489], [-17.127, 6.265, 16.509], [-15.774, 8.897, 16.482], [-19.845, 6.242, 16.535], [-18.494, 8.886, 16.5], [-22.572, 6.221, 16.564], [-21.215, 8.864, 16.528], [-25.306, 6.218, 16.575], [-23.939, 8.843, 16.552], [-28.038, 6.23, 16.551], [-26.668, 8.851, 16.543], [-11.691, 7.882, 18.875], [-10.33, 5.295, 18.875], [-14.413, 7.882, 18.875], [-13.052, 5.295, 18.875], [-17.136, 7.882, 18.875], [-15.774, 5.295, 18.875], [-19.858, 7.882, 18.875], [-18.497, 5.295, 18.875], [-22.581, 7.882, 18.875], [-21.22, 5.295, 18.875], [-25.303, 7.882, 18.875], [-23.942, 5.295, 18.875], [-28.026, 7.882, 18.875], [-26.664, 5.295, 18.875], [-11.691, 9.606, 21.228], [-10.33, 7.019, 21.228], [-14.413, 9.606, 21.228], [-13.052, 7.019, 21.228], [-17.136, 9.606, 21.228], [-15.774, 7.019, 21.228], [-19.858, 9.606, 21.228], [-18.497, 7.019, 21.228], [-22.581, 9.606, 21.228], [-21.22, 7.019, 21.228], [-25.303, 9.606, 21.228], [-23.942, 7.019, 21.228], [-28.026, 9.606, 21.228], [-26.664, 7.019, 21.228]]}, "run_times": ["search of a film's placings with PET-MAD (128 atoms): 70 s on 16 vCPUs (Intel Xeon).", "r²SCAN+rVV10 relaxation of a slab, 5 runs (56 to 128 atoms): 85 to 352 s each on 16 vCPUs (AMD EPYC, Intel Xeon).", "r²SCAN+rVV10 levels of a slab (128 atoms): 144 s on 16 vCPUs (Intel Xeon)."]}